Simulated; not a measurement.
{"what": "The passage of one Bi atom through monolayer 1H-WS₂ with a vacancy of one W and all its six S neighbours.", "series": ["Metals through monolayer 1H-WS₂ with a vacancy of one W and all its six S neighbours (the metal changes)", "Bi through openings in monolayer 1H-WS₂ (the opening changes)"], "method": "Plane-wave PAW DFT in our DFT code, with a smooth cutoff about 330 eV, Gaussian smearing of 0.01 eV, a dipole correction and a search for lower electronic states at each minimum and top. Structures, and every value that names no other method, are from r²SCAN+rVV10 on Γ alone, at its own lattice constant. The values of HSE06+rVV10, rev-vdW-DF2, RPBE are single points at those structures, and not their own minima or saddles. HSE06's rVV10 has our DFT code's own fitted damping. RPBE has no dispersion. Each value under energies includes the change that r²SCAN+rVV10 gave on a Γ-centred 3×3 k-mesh. The periodic cell is neutral, with one guest, and the sheet free-standing, with no substrate, metal film or field. Energies are static, with no zero-point or thermal terms, and with collinear spin and no spin–orbit coupling.", "search": "The learned potential PET-MAD-S 1.6 proposed the structures: it dropped the atom on up to ten spots of each face (or of one, where they're alike) and put it at 16 random places in the sheet, all within 3.8 Å of the defect's middle, and relaxed 1 way through, of which 1 had its minima relaxed in DFT. The minima and tops given here were then relaxed in r²SCAN+rVV10, with every atom free and the cell fixed, the tops by a climbing elastic band. The atom was also dropped into the widest channel in r²SCAN+rVV10 itself. The path is the lowest over all those hops, which may be joined through copies by symmetry. Hops that looked far lower than the highest weren't climbed. No path was tried on which the atom stays behind in place of one of the sheet's, so a lower route may exist.", "lab_check": "The barriers are unchecked, as we found no measured one for a metal's passage through a known opening. Against related measurements, mostly on supported sheets or bulk crystals, r²SCAN+rVV10 missed two of our marks. Taking a top under the free atom's energy plus 0.3 eV as passable, it gave 4 of 5 reported outcomes (3 of them inferred with DFT's help), but not the only one that was blocked, Au at bilayer silica. For K on graphene it gave a binding 46% (0.46 eV) stronger, and a height just over 7% lower, than those on graphite, against marks of 25% and 7%. It met our marks on 6 bond lengths in graphene's holes (1.2% off on average; 4 are EXAFS fits of N-doped carbon powders) and on adatoms' sites and magnetism (5 of 6 right, but not Co's site).", "known_errors": "The search can miss a lower path or minimum. A second one, with other random starts and twice the effort, moved 5 of 58 random cases' barriers by over 0.1 eV: one down by 0.4 eV (53%), and four up by 8 to 14%. Another learned potential led DFT to a barrier over 0.1 eV lower in 2 of 27 (by 4 to 5%), and to such a deeper minimum in 1 of 28 (by 7% of its binding). Cells about twice as large moved 10 barriers by 0.05 eV on average (1.5% of their mean, but 45% of the smallest), and their binding energies by up to 7%, though the cases that depend most on the k-mesh weren't among them. In 4 cases VASP, on the same structures, differed by up to 0.02 eV in the barrier (at most 8%) and up to 0.13 eV in the binding energy (29% of that one).", "definitions": "A minimum counts if the guest has pulled none of the sheet's atoms from its place and lies within 4.6 Å of the defect's axis, or else only where no other was found. A landing is the lowest such one that an atom dropped from that side relaxed into, which can lie within the sheet, or at which the proposed paths stopped at over 2.1 Å from the middle on that side, if the way from there has the same top. A barrier is the path's top over that landing, so it leaves out the energy to get away again afterwards. The binding energy is the free atom's and the empty sheet's, less that of the deepest minimum that counts, which needn't lie on the path. A height is over the sheet's middle plane, as that lies about the atom. The solid metal is rhombohedral Bi.", "empty_sheet": {"cell": "W26S48", "unstrained_lattice_constant_A": 3.17, "faces_are_alike": true, "widest_straight_channel_radius_to_the_nuclei_A": 3.11, "cell_moment_muB": {"r²SCAN+rVV10": 4.0, "HSE06+rVV10": 4.0, "rev-vdW-DF2": 2.0, "RPBE": 4.0}, "highest_filled_and_lowest_empty_level_from_the_upper_vacuum_eV": {"r²SCAN+rVV10": [-5.6, -5.21], "HSE06+rVV10": [-5.9, -5.0]}, "about": "This is the lowest form that was found from starts near the plain cut. One whose atoms have hopped to other sites could be lower.", "largest_move_as_the_opening_relaxed_A": 0.34}, "free_atom_moment_muB": {"r²SCAN+rVV10": 3.0, "HSE06+rVV10": 3.0, "rev-vdW-DF2": 3.0, "RPBE": 3.0}, "outcome": "From above the atom relaxes as far as it does from below, so no barrier was found on the way in. What holds it back is the depth of its minimum. In r²SCAN+rVV10 the opening holds the atom 6.2 eV more tightly than the perfect sheet does, so getting away costs more than passing.", "energies": {"barrier_from_above_eV": {"r²SCAN+rVV10": 0.0}, "binding_energy_eV": {"r²SCAN+rVV10": 6.47, "HSE06+rVV10": 6.85, "rev-vdW-DF2": 6.76, "RPBE": 5.76}, "deepest_minimum_over_the_solid_metal_eV": {"r²SCAN+rVV10": -3.93}, "deepest_minimum_over_an_adatom_on_the_perfect_sheet_eV": {"r²SCAN+rVV10": -6.2, "HSE06+rVV10": -6.53, "rev-vdW-DF2": -6.43, "RPBE": -5.84}}, "agreement": {"binding_energy": "The 4 functionals span 1.09 eV (17% of r²SCAN+rVV10's value), and agree on the sign."}, "landing_from_above": {"height_A": -0.0, "nearest_neighbours_A": {"W": [3.0, 3.0, 3.03, 3.03, 3.06, 3.06]}, "guest_hirshfeld_moment_muB": 0.02, "guest_bader_charge_e": -0.27, "largest_move_of_a_sheet_atom_A": 0.15, "cell_moment_muB": {"r²SCAN+rVV10": 1.0, "HSE06+rVV10": 1.0, "rev-vdW-DF2": 1.0, "RPBE": 1.0}, "highest_filled_and_lowest_empty_level_from_the_upper_vacuum_eV": {"r²SCAN+rVV10": [-5.58, -5.41], "HSE06+rVV10": [-5.8, -5.34]}}, "structures": {"about": "Cartesian positions in Å, from r²SCAN+rVV10, of the guest and of 24 of the sheet's atoms about its way.", "cell": [[14.265, 8.236, 0.0], [-14.265, 8.236, 0.0], [0.0, 0.0, 17.0]], "empty": ["W 3.11 -0.20 0.00", "S 4.69 -0.93 1.57", "S 4.69 -0.93 -1.57", "S -2.88 1.66 1.50", "S -2.88 1.66 -1.50", "W -1.35 2.82 0.00", "S -1.54 4.54 1.58", "S -1.54 4.54 -1.58", "W 1.37 2.82 0.00", "S 2.90 1.68 1.51", "S 2.90 1.68 -1.51", "S 1.55 4.55 1.58", "S 1.55 4.55 -1.58", "W -1.76 -2.60 0.00", "S -0.01 -3.35 1.51", "S -0.01 -3.35 -1.51", "W 1.73 -2.59 0.00", "S 3.15 -3.60 1.57", "S 3.15 -3.60 -1.57", "S -3.16 -3.61 1.58", "S -3.16 -3.61 -1.58", "S -4.70 -0.94 1.58", "S -4.70 -0.94 -1.58", "W -3.11 -0.24 0.00"], "landing_from_above": ["Bi 0.02 -0.01 0.00", "W 3.02 -0.14 0.00", "S 4.64 -0.90 1.56", "S 4.64 -0.90 -1.56", "S -3.00 1.73 1.55", "S -3.00 1.73 -1.55", "W -1.42 2.68 0.00", "S -1.54 4.47 1.56", "S -1.54 4.47 -1.56", "W 1.41 2.68 0.00", "S 2.97 1.71 1.55", "S 2.97 1.71 -1.55", "S 1.55 4.47 1.56", "S 1.55 4.47 -1.56", "W -1.62 -2.56 0.00", "S 0.00 -3.43 1.55", "S 0.00 -3.43 -1.55", "W 1.63 -2.55 0.00", "S 3.10 -3.57 1.56", "S 3.10 -3.57 -1.56", "S -3.10 -3.58 1.56", "S -3.10 -3.58 -1.56", "S -4.64 -0.90 1.56", "S -4.64 -0.90 -1.56", "W -3.03 -0.11 0.00"]}, "run_times": ["relaxation with r²SCAN+rVV10 in our DFT code (3 atoms): 5 s on 8 vCPUs (AMD EPYC).", "starting structures, relaxed by the learned potential PET-MAD-S 1.6 (74 atoms): 61 s on 4 vCPUs (AMD EPYC).", "r²SCAN+rVV10 relaxations in our DFT code, with searches for lower electronic states, 22 runs (74 to 75 atoms): 188 to 1,305 s each on 16 vCPUs (AMD EPYC, AMD EPYC 9755, Intel Xeon).", "a search for resting places and paths, by the learned potential PET-MAD-S 1.6 (75 atoms): 279 s on 8 vCPUs (AMD EPYC).", "single points in our DFT code, with searches for lower electronic states, by r²SCAN+rVV10, rev-vdW-DF2, RPBE, 3 runs (1 to 75 atoms): 45 to 724 s each on 16 vCPUs (AMD EPYC, Intel Xeon).", "HSE06+rVV10 single point in our DFT code, started from r²SCAN+rVV10's, with searches for lower electronic states (75 atoms): 53 s on one H100.", "HSE06+rVV10 single point in our DFT code, started from r²SCAN+rVV10's, with searches for lower electronic states, 2 runs (1 to 74 atoms): 12 to 67 s each on one H200.", "r²SCAN+rVV10 relaxation of the solid metal in our DFT code (2 atoms): 10 s on 8 vCPUs (AMD EPYC)."]}